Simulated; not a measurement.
{"formula": "CaAu3Si", "space_group": "P4/nmm", "property": "Mössbauer parameters", "of": {"nucleus": "197Au"}, "method": {"name": "r²SCAN", "program": "dft", "known_error": "Those of linear gold(I) were 11 to 38% too small, and those of square-planar gold(III) up to 1.9 mm/s off, most of all where the measured one is near zero."}, "notes": ["Spin–orbit coupling is left out, which can move the gradients at and beside Au. In our tests it moved some heavy elements' by next to nothing, and Bi's in Bi₂Se₃ by over half.", "The line was fitted to shifts from −1.47 to +2.45 mm/s, so one outside that range may be further off."], "structure": {"origin_choice": 2, "cell": {"a": 6.149, "c": 5.39}, "sites": [["Ca", "2a", 0.75, 0.25, 0], ["Au", "2c", 0.25, 0.25, 0.1565], ["Au", "4e", 0, 0, 0.5], ["Si", "2c", 0.25, 0.25, 0.723]], "relaxed_in": "r²SCAN", "starting_structure": "a calculated one, made by putting other elements into a structure from the Materials Project or the Crystallography Open Database and relaxing it with the learned potential PET-OMat"}, "values": {"sites": {"Au1": {"isomer_shift_mm_per_s": null, "quadrupole_splitting_mm_per_s": -1.76, "Vzz_1e21_V_per_m2": -16.6, "asymmetry": 0, "Vzz_axis": "along c (towards a neighbouring Si)"}, "Au2": {"isomer_shift_mm_per_s": null, "quadrupole_splitting_mm_per_s": -2.48, "Vzz_1e21_V_per_m2": -23.3, "asymmetry": 0.17, "Vzz_axis": "towards a neighbouring Si"}}}, "ground_state": {"method": "r²SCAN", "program": "dft", "energy_above_hull_meV_per_atom": 5, "magnetic_order": "none"}, "notes_on_the_results": {"notes": ["The parameters are for atoms at rest. Velocities are for the γ ray of 77.3 keV. The splitting has the sign of eQVzz, for the ground level's tabulated quadrupole moment Q of +547 mb (Stone, IAEA, INDC(NDS)-0833, 2021). A site's number counts its element's sites in the structure's order.", "At Au1 the isomer shift comes out as +4.35 mm/s.", "At Au2 the isomer shift comes out as +2.85 mm/s.", "By Löwdin's projections in the DFT code, Au1's d orbitals hold 9.66 electrons, and dxy + dx²−y² − (dxz + dyz)/2 − dz² is +0.10, with z along the axis of Vzz; Au2's d orbitals hold 9.67 electrons, and dxy + dx²−y² − (dxz + dyz)/2 − dz² is +0.13, with z along the axis of Vzz. These counts move charge from anions to cations, so they compare only between sites with like neighbours, and to about 0.03 electron. A positive imbalance makes Vzz more positive, but uneven p orbitals, which aren't counted, often outweigh it.", "The isomer shift is against a source in Pt, from the density at the nucleus by a straight line that is fitted to the measured shifts of 12 sites. It misses those by nearly a fifth of their range, so the shift isn't given as a value."]}, "run_times": {"this_property": ["r²SCAN single point with electric field gradients (10 atoms, 1,936 k-points): 1.9 min on 4 vCPUs (Intel Xeon).", "r²SCAN single point with electric field gradients on a coarser k-mesh as a check (10 atoms, 972 k-points): 50 s on 4 vCPUs (Intel Xeon).", "r²SCAN single point (10 atoms, 432 k-points): 27 s on 4 vCPUs (AMD EPYC).", "Together these used 13 vCPU-minutes."]}}